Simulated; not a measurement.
{"formula": "Zn2SeS", "space_group": "P3m1", "property": "point defect", "of": {"defect": "Mn on Zn's site", "site": ["Zn", "1b", "1/3", "2/3", 0.4775]}, "method": {"name": "HSE06 supercell at one k-point, with the atoms held where r²SCAN left them after a search in PBEsol, and corrected for its size", "program": "VASP 6.6.1, with our DFT code for the band gap and the permittivities, and pydefect 0.10.1 for the correction", "known_error": "Twelve levels of V to Ni in five semiconductors, none an oxide or halide, lay 0.2 eV too near the valence band on average and up to 0.75."}, "notes": ["Where Mn has a partly filled d or f shell, its levels are less sure, since its structures and spins are r²SCAN's, and a hybrid too can misplace such a shell.", "Only the nearest neighbours are listed, so longer bonds may be left out.", "The remaining notes are on the crystal's structure and ground state.", "The gap in r²SCAN is typically 20 to 30% too narrow, by our tests."], "caution": "Some of these results are doubtful; see the notes after them.", "structure": {"cell": {"a": 3.903, "c": 6.411}, "sites": [["Zn", "1a", 0, 0, 0], ["Zn", "1b", "1/3", "2/3", 0.4775], ["Se", "1a", 0, 0, 0.6166], ["S", "1b", "1/3", "2/3", 0.1136]], "relaxed_in": "r²SCAN", "starting_structure": "a calculated one from the Open Quantum Materials Database"}, "values": {"host_band_gap_eV": 2.66, "stable_charges": [0], "transition_levels": []}, "ground_state": {"method": "r²SCAN", "program": "our DFT code", "energy_above_hull_meV_per_atom": 16, "magnetic_order": "none"}, "notes_on_the_results": {"notes": ["Charges from +3 to −1 were calculated, in a supercell of 48 atoms whose images lie 10.1 Å apart. There, at one mean-value k-point, away from Γ, VASP relaxed 27 defect structures with PBEsol, and then, with r²SCAN, the best at each charge that the defect held. A relaxation stops, often at its first step in the second functional, once it is predicted to gain under 4 meV more in the first or 8 meV in the second, and that gain is counted. One that runs out of steps may have up to 50 meV left. The size correction (after Kumagai and Oba) uses a static permittivity of 8.7 to 9.2 by axis. Of two sites it is on the one that is lowest at a charge of +3, by 0.48 eV in PBEsol. Its other charges were started only there, and on another site its levels may differ.", "VASP then ran HSE06 on two of the defect's structures and on the perfect cell, with the atoms held. Those are the states that were stable in r²SCAN or might become so, and the hybrid hasn't tested any other charge. The valence-band top is the perfect cell's highest level, moved by r²SCAN's step from its k-point to the true top, and the gap of 2.7 eV is HSE06's by our DFT code.", "The defect is neutral at every Fermi level, with no level found in the gap. No positive state was found to be stable in the gap (though the crossing (+1/0) lies only 0.07 eV inside the valence band). No negative state was found to be stable in the gap.", "Counting from the valence-band top, the study from r²SCAN's energies, in the same gap, has no level in the gap.", "At a charge of 0, with five unpaired electrons and 97% of the atoms' spin on one Mn, it has 1 S at 2.38 Å and 3 Se at 2.51 Å, where Zn had 1 S at 2.33 Å and 3 Se at 2.42 Å.", "HSE06 often makes so wide a gap too narrow, by a few tenths of an eV or, in the widest, by over 2 eV, so levels may lie further from one edge or both than is given, and one just inside the true gap may be missed.", "The remaining notes are on the crystal's structure and ground state.", "Another structure of this formula, one from the Materials Project in space group P-4m2, lies 6 meV per atom below the crystal."]}, "run_times": {"this_property": ["Our DFT code, r²SCAN single point (4 atoms, 144 k-points): 4 s on 4 vCPUs (AMD EPYC).", "Our DFT code, HSE06 single point (4 atoms, 144 k-points): 11 s on 16 vCPUs (AMD EPYC).", "Our DFT code, r²SCAN single point with band energies (4 atoms, 288 k-points, bands at 4 k-points): 7 s on 4 vCPUs (AMD EPYC).", "Our DFT code, r²SCAN DFPT Γ-point phonons, permittivity and Born charges with their ground state (4 atoms, 240 k-points, further k-points of its own for the field's response): 36 s on 4 vCPUs (AMD EPYC).", "pydefect, finite-size charge corrections, 27 runs: 2 to 3 s each on 4 vCPUs, summing to 67 s.", "Its runs, timed or not, include those on the perfect crystal, and the semilocal search for the defect's structures."]}}